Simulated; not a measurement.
{"formula": "K4Sn9", "space_group": "P2_1/c", "property": "orbital make-up of the electronic states", "method": {"name": "r²SCAN, with Löwdin's projections of the states", "program": "our DFT code", "known_error": "In our tests on 61 crystals, our DFT code and VASP agreed within 0.05 eV on a centre and 1 point on a share nine times in ten, but another choice of orbitals often changes a share by 10 to 60% of itself, and typically moves a centre by 0.1 eV, or by 0.3 for an early metal's d and 0.7 for a metal's p."}, "notes": ["Our DFT code projects the states on free atoms' orbitals, made orthogonal by Löwdin's method, and our own script averages over energy, so counts and shares are approximate.", "A shell's centre is the mean energy of the middle 80% of its filled states, over all its element's atoms, and its marks are the means around their 10% and 90% points. Its count includes its share of the bonds, so a formally empty shell has one too.", "Energies are from the valence-band top, and states are counted down to −17 eV. A shell may have gaps between its marks, so its centre is a mean and needn't be a level. Weight in a distant band can pull a mark far out, and the centre too.", "The shares of the highest filled and the lowest empty state are means over any states that are degenerate with them. Those within 0.3 eV can differ, since a flatter band nearby can outweigh that state.", "The rest of the states lies in shells that aren't named, such as most elements' outer s, or in no orbital, as between the atoms. Most metals' empty p shells aren't projected on, so their neighbours' counts and shares take in part of that weight.", "These states are calculated without spin–orbit coupling, which would split Sn 5p.", "The remaining notes are on the crystal's structure and ground state.", "The gap in r²SCAN is typically 20 to 30% too narrow, by our tests."], "values": {"filled_shells": {"K 3p": {"electrons_per_atom": 6.0, "centre_eV": -14.94, "lower_mark_eV": -15.0, "upper_mark_eV": -14.8}, "Sn 5s": {"electrons_per_atom": 1.6, "centre_eV": -6.14, "lower_mark_eV": -9.1, "upper_mark_eV": -2.4}, "Sn 5p": {"electrons_per_atom": 2.6, "centre_eV": -1.86, "lower_mark_eV": -6.6, "upper_mark_eV": -0.3}}, "shares_within_0.3_eV_of_the_valence_band_top_percent": {"Sn 5p": 88, "Sn 5s": 7, "the rest": 5}, "shares_within_0.3_eV_of_the_conduction_band_bottom_percent": {"Sn 5p": 70, "Sn 5s": 9, "the rest": 21}, "shares_of_the_highest_filled_state_percent": {"Sn 5p": 88, "Sn 5s": 8, "the rest": 4}, "shares_of_the_lowest_empty_state_percent": {"Sn 5p": 75, "Sn 5s": 6, "the rest": 19}}, "structure": {"cell": {"a": 14.457, "b": 8.478, "c": 16.472, "beta": 94.58}, "sites": [["K", "4e", 0.013, 0.0622, 0.3843], ["K", "4e", 0.1113, 0.0331, 0.1399], ["K", "4e", 0.338, 0.0724, 0.5459], ["K", "4e", 0.4243, 0.0688, 0.2358], ["Sn", "4e", 0.1095, 0.6822, 0.2957], ["Sn", "4e", 0.1461, 0.7364, 0.4725], ["Sn", "4e", 0.1675, 0.1026, 0.9242], ["Sn", "4e", 0.2066, 0.1103, 0.7509], ["Sn", "4e", 0.246, 0.5761, 0.8518], ["Sn", "4e", 0.3194, 0.6785, 0.2422], ["Sn", "4e", 0.3209, 0.5623, 0.5264], ["Sn", "4e", 0.3725, 0.0971, 0.8725], ["Sn", "4e", 0.4203, 0.7434, 0.4053]], "relaxed_in": "r²SCAN", "starting_structure": "a measured one from the Crystallography Open Database"}, "ground_state": {"method": "r²SCAN", "program": "our DFT code", "energy_above_hull_meV_per_atom": 0, "magnetic_order": "none"}, "notes_on_the_results": {"notes": ["The highest energy at which K 3p holds most of the states is −14.73 eV, and the next band begins 4.55 eV above that."]}, "run_times": {"this_property": ["Our DFT code, r²SCAN single point with density of states (52 atoms, 3×3×3 k-mesh, 112-point k-mesh for the density of states): 19 min on 16 vCPUs (Intel Xeon)."]}}